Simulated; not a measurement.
{"material": "amorphous SiO₂/largely crystalline HfO₂ with an oxide layer of 50% B and 50% Ca", "family": "dipole layers between amorphous silica and largely crystalline hafnia", "design": {"dopant": "Ca", "codopant": "B", "share": 50}, "added_cations_1e14_per_cm2": {"B": 3.63, "Ca": 3.63}, "method": "Learned potentials made this structure. NEP89 quenched the two films, and PET-MAD relaxed them, and then, with every mass set to 25 u, melted the middle of the stack at 5000 K, held it at 3200 K for 4.5 ps, cooled it to 1400 K in 9 ps and then to 100 K, and relaxed it. r²SCAN at 500 eV (PAW, Γ point, dipole correction) then relaxed it for up to 12 steps, towards 0.12 eV/Å. Atoms tagged 0 stayed where the potentials put them, and those tagged 2 moved as one body. The undoped stacks' and crystalline oxides' values were calculated beforehand in the DFT code, with the same PAW files. A threshold shift is the vacuum step of a blank, which is the same stack with a layer of HfO₂, less this stack's.", "check_against_measurements": "This method missed its check: for six elements, differences between mean shifts were 0.32 V off, where 0.25 was allowed and predicting no change gives 0.44. That supports a large change's direction, and not its size. The other quantities are unchecked. No measured shift was compared for B. No measured shift was compared for Ca.", "limits": "There is no silicon channel, gate metal or fixed charge, and the layer was put at the interface by hand. The potentials have no explicit long-range electrostatics. PET-MAD's energies favour large dipoles more than r²SCAN's do, so it probably exaggerates differences between layers. The slab's free faces can set its gap. The melt's height is fixed by an assumed volume for each oxide, which the added thickness mostly repeats.", "note": "This is one small glass. Its step scatters from glass to glass by 0.6 to 1.2 V, depending on the layer, so only the mean of many is a prediction. A state's shares are as the DFT code divides it among the atoms, and another division would give other shares.", "zero_of_the_shifts": "The blank only adds HfO₂ to HfO₂, which should shift nothing, yet its vacuum step lies 0.26 ± 0.05 V from that of the stack with no layer, for an unknown cause. So the zero of these shifts is unsure by about that much, and those from the blank were mostly more negative than the measured ones.", "threshold_shift_of_all_cells_V": {"mean": -0.657, "standard_error": 0.076, "cells": 128, "mean_from_the_stack_with_no_layer": -0.392}, "r2SCAN": {"vacuum_step_hafnia_less_silica_eV": -1.908, "slab_gap_eV": 3.89, "highest_filled_state_shares": {"O": 0.93, "Si": 0.05, "Hf": 0.0, "B": 0.0, "Ca": 0.02}, "lowest_empty_state_shares": {"O": 0.39, "Si": 0.0, "Hf": 0.61, "B": 0.0, "Ca": 0.0}, "threshold_shift_V": 0.494, "largest_force_left_eV_per_angstrom": 0.069, "dopants": {"B": {"effective_coordination_number": 2.73, "oxygen_bond_angstrom": 1.35, "share_of_its_oxygens_on_Si": 0.0, "share_of_its_oxygens_on_Hf": 0.6}, "Ca": {"effective_coordination_number": 4.76, "oxygen_bond_angstrom": 2.358, "share_of_its_oxygens_on_Si": 0.5, "share_of_its_oxygens_on_Hf": 0.44}}, "Si_O_Si_bridges": 44, "oxygens_on_one_Si": 8, "O_O_bonds": 0}, "structure_from_the_learned_potentials": {"cell_angstrom": [10.5, 10.5, 29.0], "elements": "O O O O O Si Si O Si Si Si O Si Si O O O Si O Si Si O O Si Si Si O O O O O Si O O O O O O O O Si O O O Si O O O O O O O O Si O O O Si Si O Si Si Si O Si O Si O O O O O Hf O O O Hf O Hf O O O O O O O Hf O O O Hf Hf O O O O Hf O O O O O O Hf Hf O Hf O Hf O O Hf O O Hf Hf O O Hf O Hf O Hf O Hf O Hf O O Hf O Hf O O Hf O O O O O O O Hf Hf O B B Ca Ca B O Ca O O O O B O O O Ca O", "tags": "101011000000111100101101001100010011001110100001010111001011010010110110211222221212112212212221212111111112222111222112211211122212121221211211111111111111111111", "positions_angstrom": [[9.956, 7.42, 10.969], [6.463, 9.793, 5.421], [8.348, 5.844, 12.391], [7.145, 3.904, 5.802], [5.865, 5.132, 12.681], [9.376, 0.766, 9.208], [5.062, 9.721, 6.259], [4.737, 3.018, 6.345], [2.286, 0.317, 6.339], [1.471, 7.931, 7.608], [6.609, 5.971, 8.694], [3.157, 4.156, 8.075], [2.1, 5.565, 11.921], [9.705, 5.877, 11.442], [1.24, 8.123, 9.192], [0.511, 5.297, 12.225], [5.326, 6.929, 8.32], [5.747, 4.28, 6.537], [3.152, 4.542, 12.569], [3.699, 2.698, 7.535], [0.398, 8.683, 10.442], [4.928, 3.325, 11.015], [3.79, 0.089, 5.703], [4.672, 3.981, 12.454], [8.681, 3.822, 6.37], [6.807, 9.943, 8.688], [9.994, 9.978, 10.014], [4.104, 8.558, 11.363], [4.597, 8.189, 6.149], [6.177, 4.528, 8.088], [0.676, 4.201, 8.714], [3.966, 2.155, 10.305], [8.748, 3.639, 7.99], [8.982, 10.395, 5.482], [2.448, 6.95, 12.648], [6.744, 5.901, 10.278], [1.889, 9.407, 7.05], [8.011, 6.479, 7.974], [9.766, 2.19, 9.91], [7.743, 0.691, 9.186], [2.156, 4.217, 9.339], [4.516, 2.015, 8.754], [1.745, 9.457, 16.418], [9.978, 0.842, 7.698], [9.97, 1.032, 6.082], [5.452, 10.163, 7.798], [8.366, 7.775, 5.659], [2.47, 2.885, 10.199], [2.732, 6.909, 7.355], [1.454, 9.098, 11.598], [0.962, 0.732, 5.475], [3.106, 9.122, 13.796], [3.875, 0.891, 11.216], [2.798, 8.521, 12.349], [9.45, 2.54, 5.723], [2.49, 1.681, 7.212], [6.469, 7.687, 12.183], [7.912, 9.303, 6.0], [5.665, 9.002, 11.513], [6.359, 9.18, 10.045], [9.066, 6.73, 6.714], [6.827, 6.165, 11.843], [4.341, 6.862, 7.01], [4.889, 5.607, 6.105], [2.567, 0.368, 16.59], [9.337, 5.275, 6.032], [9.746, 3.677, 9.246], [5.961, 10.074, 12.662], [0.046, 7.358, 7.044], [2.307, 5.526, 10.304], [9.299, 4.817, 10.298], [7.828, 9.237, 7.634], [9.61, 9.363, 22.039], [1.098, 4.627, 18.753], [3.66, 3.327, 17.691], [0.223, 0.613, 21.76], [6.942, 7.613, 23.13], [5.791, 2.363, 23.569], [4.351, 2.361, 22.05], [2.982, 9.355, 23.512], [6.958, 9.428, 19.781], [0.538, 5.864, 23.575], [1.504, 0.965, 17.704], [5.791, 5.866, 23.569], [3.005, 1.356, 15.403], [6.908, 2.287, 19.559], [6.943, 4.114, 23.135], [2.981, 5.858, 23.523], [3.878, 0.331, 17.684], [0.224, 4.111, 21.763], [9.608, 2.363, 22.042], [8.062, 7.748, 19.486], [2.945, 0.612, 21.564], [5.471, 4.111, 21.753], [2.982, 2.354, 23.528], [3.873, 7.931, 17.632], [9.609, 5.863, 22.038], [9.202, 4.048, 17.837], [0.539, 2.36, 23.579], [5.587, 2.289, 16.185], [4.181, 2.249, 19.906], [1.633, 9.491, 19.504], [9.052, 5.869, 19.779], [2.876, 4.005, 19.422], [8.01, 3.979, 19.422], [3.682, 5.84, 19.835], [10.276, 5.943, 17.902], [5.472, 7.609, 21.744], [4.354, 5.859, 22.049], [2.948, 7.599, 21.564], [8.23, 2.367, 23.507], [5.559, 9.008, 18.21], [2.55, 4.862, 15.461], [0.937, 3.332, 16.391], [1.691, 7.608, 23.148], [1.689, 4.108, 23.155], [8.199, 4.113, 21.55], [9.295, 7.841, 17.789], [2.911, 7.694, 19.339], [8.198, 0.617, 21.55], [6.939, 0.614, 23.133], [6.312, 4.232, 18.14], [0.217, 9.399, 18.097], [8.23, 9.364, 23.5], [0.213, 2.584, 18.162], [9.388, 2.462, 19.881], [8.044, 0.578, 19.368], [2.946, 4.101, 21.571], [0.54, 9.361, 23.576], [4.356, 9.36, 22.041], [6.516, 0.387, 17.93], [1.691, 0.609, 23.151], [7.66, 7.037, 14.833], [0.227, 7.614, 21.754], [5.439, 2.123, 18.097], [5.791, 9.363, 23.562], [8.231, 5.867, 23.502], [9.479, 9.388, 19.872], [8.201, 7.611, 21.547], [1.599, 2.338, 19.701], [6.294, 7.254, 18.906], [5.469, 0.613, 21.748], [3.982, 3.317, 15.642], [2.765, 0.666, 19.487], [7.255, 5.998, 16.876], [1.29, 4.572, 15.932], [8.522, 1.58, 14.764], [4.12, 0.691, 13.369], [7.248, 9.146, 14.242], [6.215, 5.078, 17.047], [4.753, 2.996, 13.72], [7.473, 4.794, 14.602], [1.219, 7.33, 18.298], [8.46, 2.833, 14.704], [4.166, 9.359, 19.89], [6.506, 8.34, 16.434], [7.124, 7.17, 16.058], [0.425, 5.675, 16.041], [5.369, 4.923, 15.997], [8.591, 0.326, 14.774], [2.633, 7.471, 15.603], [9.551, 0.665, 17.958]]}, "structure_after_r2SCAN": {"cell_angstrom": [10.5, 10.5, 29.0], "elements": "O O O O O Si Si O Si Si Si O Si Si O O O Si O Si Si O O Si Si Si O O O O O Si O O O O O O O O Si O O O Si O O O O O O O O Si O O O Si Si O Si Si Si O Si O Si O O O O O Hf O O O Hf O Hf O O O O O O O Hf O O O Hf Hf O O O O Hf O O O O O O Hf Hf O Hf O Hf O O Hf O O Hf Hf O O Hf O Hf O Hf O Hf O Hf O O Hf O Hf O O Hf O O O O O O O Hf Hf O B B Ca Ca B O Ca O O O O B O O O Ca O", "tags": "101011000000111100101101001100010011001110100001010111001011010010110110211222221212112212212221212111111112222111222112211211122212121221211211111111111111111111", "positions_angstrom": [[9.987, 7.456, 10.964], [6.463, 9.793, 5.421], [8.385, 5.893, 12.364], [7.145, 3.904, 5.802], [5.903, 5.2, 12.668], [9.366, 0.781, 9.203], [5.062, 9.721, 6.259], [4.737, 3.018, 6.345], [2.286, 0.317, 6.339], [1.471, 7.931, 7.608], [6.609, 5.971, 8.694], [3.157, 4.156, 8.075], [2.14, 5.611, 11.892], [9.747, 5.909, 11.423], [1.257, 8.144, 9.19], [0.553, 5.341, 12.211], [5.326, 6.929, 8.32], [5.747, 4.28, 6.537], [3.195, 4.592, 12.548], [3.699, 2.698, 7.535], [0.42, 8.723, 10.429], [4.947, 3.378, 10.988], [3.79, 0.089, 5.703], [4.72, 4.049, 12.425], [8.681, 3.822, 6.37], [6.807, 9.943, 8.688], [9.983, 9.995, 10.014], [4.149, 8.619, 11.336], [4.597, 8.189, 6.149], [6.177, 4.528, 8.088], [0.676, 4.201, 8.714], [3.984, 2.193, 10.302], [8.748, 3.639, 7.99], [8.982, 10.395, 5.482], [2.493, 7.014, 12.571], [6.762, 5.927, 10.272], [1.889, 9.407, 7.05], [8.011, 6.479, 7.974], [9.759, 2.201, 9.914], [7.734, 0.706, 9.172], [2.158, 4.224, 9.333], [4.516, 2.015, 8.754], [2.128, 9.631, 16.459], [9.978, 0.842, 7.698], [9.97, 1.032, 6.082], [5.452, 10.163, 7.798], [8.366, 7.775, 5.659], [2.481, 2.904, 10.204], [2.732, 6.909, 7.355], [1.481, 9.164, 11.573], [0.962, 0.732, 5.475], [3.172, 9.194, 13.748], [3.908, 0.936, 11.221], [2.833, 8.587, 12.309], [9.45, 2.54, 5.723], [2.49, 1.681, 7.212], [6.509, 7.731, 12.184], [7.912, 9.303, 6.0], [5.708, 9.039, 11.509], [6.402, 9.171, 10.042], [9.066, 6.73, 6.714], [6.864, 6.216, 11.825], [4.341, 6.862, 7.01], [4.889, 5.607, 6.105], [2.968, 0.526, 16.624], [9.337, 5.275, 6.032], [9.744, 3.685, 9.246], [6.039, 10.124, 12.636], [0.046, 7.358, 7.044], [2.324, 5.545, 10.275], [9.321, 4.838, 10.295], [7.828, 9.237, 7.634], [10.041, 9.558, 22.03], [1.531, 4.81, 18.738], [4.048, 3.474, 17.696], [0.654, 0.808, 21.75], [7.372, 7.808, 23.121], [6.221, 2.558, 23.56], [4.782, 2.556, 22.04], [3.413, 9.55, 23.502], [7.395, 9.632, 19.74], [0.969, 6.059, 23.566], [1.945, 1.169, 17.73], [6.222, 6.062, 23.56], [3.376, 1.499, 15.424], [7.345, 2.49, 19.539], [7.373, 4.309, 23.126], [3.412, 6.053, 23.514], [4.3, 0.491, 17.675], [0.654, 4.307, 21.753], [10.038, 2.559, 22.033], [8.486, 7.946, 19.478], [3.376, 0.807, 21.555], [5.901, 4.306, 21.744], [3.413, 2.549, 23.519], [4.286, 8.136, 17.624], [10.04, 6.059, 22.029], [9.625, 4.242, 17.815], [0.969, 2.556, 23.57], [5.995, 2.539, 16.15], [4.623, 2.439, 19.896], [2.074, 9.689, 19.506], [9.481, 6.058, 19.768], [3.299, 4.196, 19.425], [8.442, 4.176, 19.405], [4.102, 6.031, 19.827], [10.699, 6.127, 17.908], [5.903, 7.805, 21.735], [4.784, 6.054, 22.04], [3.379, 7.794, 21.554], [8.66, 2.562, 23.498], [5.987, 9.212, 18.177], [2.983, 5.107, 15.459], [1.4, 3.545, 16.378], [2.121, 7.804, 23.139], [2.12, 4.303, 23.146], [8.629, 4.308, 21.541], [9.723, 8.025, 17.787], [3.349, 7.893, 19.332], [8.629, 0.812, 21.541], [7.37, 0.809, 23.123], [6.728, 4.438, 18.13], [0.637, 9.57, 18.12], [8.66, 9.559, 23.491], [0.656, 2.778, 18.157], [9.82, 2.667, 19.866], [8.473, 0.786, 19.344], [3.377, 4.296, 21.562], [0.97, 9.556, 23.567], [4.786, 9.555, 22.032], [6.947, 0.605, 17.903], [2.122, 0.804, 23.141], [7.967, 7.212, 14.749], [0.657, 7.809, 21.745], [5.884, 2.342, 18.069], [6.221, 9.558, 23.553], [8.661, 6.062, 23.493], [9.909, 9.577, 19.874], [8.631, 7.806, 21.538], [2.025, 2.538, 19.716], [6.718, 7.462, 18.888], [5.899, 0.808, 21.738], [4.312, 3.475, 15.654], [3.205, 0.866, 19.49], [7.628, 6.2, 16.823], [1.727, 4.795, 15.928], [8.853, 1.815, 14.401], [4.224, 0.764, 13.344], [7.513, 9.31, 14.115], [6.593, 5.282, 17.034], [4.867, 3.071, 13.687], [7.696, 4.942, 14.551], [1.643, 7.51, 18.33], [8.849, 3.072, 14.387], [4.607, 9.554, 19.881], [6.912, 8.548, 16.391], [7.494, 7.363, 15.995], [0.872, 5.899, 16.054], [5.71, 5.117, 16.014], [8.854, 0.558, 14.402], [2.944, 7.609, 15.639], [9.988, 0.85, 17.951]]}, "run_times": ["melt and quench of 2 cells with the learned potential PET-MAD, 64 runs (162 atoms): 2,116 to 6,489 s each on 4 vCPUs (AMD EPYC, Intel Xeon).", "r²SCAN relaxation, 128 runs (162 atoms): 113 to 1,052 s each on 16 vCPUs (AMD EPYC, Intel Xeon).", "HSE06 single point, 4 runs (162 atoms): 430 to 796 s each on 16 vCPUs (AMD EPYC, Intel Xeon)."]}